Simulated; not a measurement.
{"formula": "CsAcMo2O7", "space_group": "P4/mmm", "property": "Bader charges", "method": {"name": "r²SCAN+U (U = 2.7 eV on Mo), with Bader's analysis of the density", "program": "our DFT code", "known_error": "In our tests on over 100 crystals, our DFT code's and VASP's mean charges of an element differed by 0.01 e in the median, and by about 0.3 e at most, in perchlorates, where our DFT code's match a calculation with all the electrons."}, "notes": ["Sites are numbered by element in the order of the structure's list, and are given only where an element's atoms differ by 0.05 e or more.", "A Bader charge is not an oxidation state: in a salt it's usually smaller, and in an alloy it also counts how the atoms share the space.", "Our own script averages the atoms' charges, and gives any maximum of the density on a bond between two like atoms of a non-metal or metalloid to those atoms.", "The values leave out spin–orbit coupling.", "The remaining notes are on the crystal's structure and ground state.", "The gap in r²SCAN+U may be too narrow, but a U on Mo or W can also open a gap in a crystal that is really a metal.", "r²SCAN+U can choose the wrong magnetic order, or give one to a crystal that really has none.", "A U can give moments to a compound with one d electron that really has none, as it does the metal SrVO₃, and VO₂, whose ions really pair."], "values": {"mean_charges_e": {"Cs": 0.91, "Ac": 2.3, "Mo": 2.63, "O": -1.21}, "charges_of_unlike_sites_e": {"O1": -1.38, "O2": -1.01, "O3": -1.27}, "mean_basin_volumes_Å3": {"Cs": 34.3, "Ac": 19.0, "Mo": 9.8, "O": 14.0}}, "structure": {"cell": {"a": 3.966, "c": 10.848}, "sites": [["Cs", "1a", 0, 0, 0], ["Ac", "1b", 0, 0, 0.5], ["Mo", "2h", 0.5, 0.5, 0.2995], ["O", "1d", 0.5, 0.5, 0.5], ["O", "2h", 0.5, 0.5, 0.1404], ["O", "4i", 0, 0.5, 0.3317]], "relaxed_in": "r²SCAN+U (U = 2.7 eV on Mo)", "starting_structure": "a calculated one from the Alexandria database"}, "ground_state": {"method": "r²SCAN+U", "program": "our DFT code", "energy_above_hull_meV_per_atom": 0, "magnetic_order": "antiferromagnetic"}, "run_times": {"this_property": ["Our DFT code, r²SCAN+U single point with Bader charges (22 atoms, 147 k-points, spin-polarised): 31 s on 16 vCPUs (Intel Xeon)."]}}